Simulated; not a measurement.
{"formula": "SrVTeO6", "space_group": "P312", "property": "a calculation that gave no result", "of": {"calculation": "magnetocrystalline anisotropy", "settings": {"functional": "r2SCAN", "self-consistent": false}}, "method": {"name": "magnetocrystalline anisotropy, for the crystal as relaxed in r²SCAN", "program": "dft"}, "notes": ["The remaining notes are on the crystal's structure and ground state.", "r²SCAN can choose the wrong magnetic order, or give one to a crystal that really has none."], "caution": "The crystal's structure or ground state is in some doubt; see the notes after the results.", "structure": {"cell": {"a": 5.165, "c": 5.351}, "sites": [["Sr", "1a", 0, 0, 0], ["V", "1d", "1/3", "2/3", 0.5], ["Te", "1f", "2/3", "1/3", 0.5], ["O", "6l", 0.388, 0.0004, 0.7026]], "relaxed_in": "r²SCAN", "starting_structure": "a calculated one, made by putting other elements into a structure from the Materials Project or the Crystallography Open Database and relaxing it with the learned potential PET-OMat"}, "ground_state": {"method": "r²SCAN", "program": "dft", "energy_above_hull_meV_per_atom": 22, "magnetic_order": "antiferromagnetic"}, "notes_on_the_results": {"notes": ["The anisotropy is not settled, since second variation couldn't be solved, and self-consistent runs alone aren't made for an order of so low a symmetry. The finest k-mesh has 75 points, with a smearing of 0.05 eV.", "The remaining notes are on the crystal's structure and ground state.", "Without a U, the gap in r²SCAN of a compound with moments on an open d shell can be several times too narrow."]}, "run_times": {"this_calculation": ["r²SCAN single point with force-theorem magnetic anisotropy, stopped by an error (18 atoms, 75 k-points, spin-polarised): 48 s on 16 vCPUs (AMD EPYC).", "r²SCAN single point (18 atoms, 75 k-points, spin-polarised): 19 s on 16 vCPUs (AMD EPYC).", "pymatgen, Ewald sums of magnetic dipoles: 1 s on 4 vCPUs (Intel Xeon).", "Together these used 18 vCPU-minutes."]}}